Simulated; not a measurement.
{"formula": "IrBiAs", "space_group": "P2_1/c", "property": "refractive index and optical absorption", "method": {"name": "r²SCAN with spin–orbit coupling, by independent particles, with the shift that would give HSE06's gap without the coupling, and without excitons, local fields or phonons", "program": "dft", "known_error": "In our tests it missed 15 measured gaps of compounds of Tl, Pb or Bi by 0.4 eV on average, mostly too low, and eight refractive indices were 4% too high."}, "notes": ["Each transition is smeared by 0.1 eV, which limits how well an onset is placed.", "The onsets share the error of HSE06's gap. In our tests on nine compounds of Pd, Pt or Ir without moments, none an oxide, fluoride or chloride, HSE06 missed the measured gap by 0.3 eV on average, either way.", "The remaining notes are on the crystal's structure and ground state.", "Without spin–orbit coupling, the gap in r²SCAN of a compound of Pb, Bi or Po can be far wider than the real one, as it is in PbTe and Bi₂Te₃."], "structure": {"cell": {"a": 6.546, "b": 6.465, "c": 6.573, "beta": 113.89}, "sites": [["Ir", "4e", 0.2051, 0.0162, 0.2018], ["Bi", "4e", 0.3464, 0.6293, 0.1345], ["As", "4e", 0.1484, 0.139, 0.8288]], "relaxed_in": "r²SCAN", "starting_structure": "a calculated one from the Alexandria database"}, "values": {"refractive_index_at_long_wavelengths": 5.25, "electronic_permittivity": 27.5, "refractive_index_at_589_nm": 4.55, "refractive_index_at_589_nm_by_polarisation": {"along b": 4.25, "at 48° from a": 4.39, "at 24° from c": 5.0}, "birefringence_at_long_wavelengths": 0.784, "birefringence_at_589_nm": 0.758, "abbe_number": null, "onset_of_direct_absorption_at_1_per_μm_eV": 0.52, "onset_above_band_gap_eV": 0.18, "onset_of_direct_absorption_at_10_per_μm_eV": 1.08, "direct_absorption_at_589_nm_per_μm": 45, "efficiency_of_an_ideal_solar_cell_0.5_μm_thick_by_direct_absorption_percent": 6.7}, "ground_state": {"method": "r²SCAN", "program": "dft", "energy_above_hull_meV_per_atom": 0, "magnetic_order": "none"}, "notes_on_the_results": {"notes": ["Every transition is moved up by 0.21 eV, which without the coupling would make the least direct gap 0.60 eV, as in HSE06. The coupling narrows r²SCAN's least direct gap by 0.08 eV, to 0.31 eV, which the shift makes 0.52 eV. It narrows r²SCAN's band gap by 0.04 eV, and the same change turns the 0.38 eV in HSE06 into 0.34 eV.", "The polarisations' onsets lie close together: their spread, from where one reaches 1 per μm to where all do, is 0.03 eV.", "Up to 8 eV, the mean ε₂, smoothed, has a peak of 24 at 3.5 eV.", "Light of 589 nm lies above the direct gap, so the index there is the real part of a complex one, which we haven't tested and which can change fast with the wavelength. The mean index doesn't rise from 656 nm to 486, where it is 4.82 and 4.57, so it has no Abbe number.", "Sunlight (AM1.5G) offers 67.9 mA/cm² above the band gap of 0.34 eV, of which a film 500 nm thick on a mirror, with no reflection at its front, absorbs 65.4 by direct transitions. With only the radiative loss of a perfect absorber with that gap, a film's efficiency would be 6.7%.", "Without the coupling, by the same functional and shift, absorption would reach 1 per μm at 0.64 eV, which is 0.26 eV above its band gap of 0.38 eV; the spread between polarisations would be 0.24 eV; at 589 nm the absorption would be 42 per μm and the index 4.65; a film's efficiency would be 7.9%."]}, "run_times": {"this_property": ["r²SCAN single point (12 atoms, 40 k-points): 12 s on 4 vCPUs (AMD EPYC).", "HSE06 single point with band energies, 4 runs (12 atoms, 64 k-points): from 51 s (bands at 4 k-points) to 82 s (bands at 16 k-points) on 16 vCPUs (AMD EPYC), summing to 4.8 min.", "r²SCAN+SOC single point with band energies (12 atoms, 64 k-points, with a search for the band edges over many further k-points): 32 s on 16 vCPUs (AMD EPYC).", "r²SCAN+SOC ground state and band symmetries (12 atoms, 4×4×4 k-mesh): 87 s on 16 vCPUs (AMD EPYC).", "r²SCAN+SOC single point with independent-particle optics (12 atoms, 144 k-points, 1,152-point k-mesh for the optics, 138 empty bands): 31 min on 32 vCPUs (AMD EPYC).", "r²SCAN single point with independent-particle optics (12 atoms, 144 k-points, 1,152-point k-mesh for the optics, 69 empty bands): 2.5 min on 16 vCPUs (AMD EPYC).", "r²SCAN single point with independent-particle optics (12 atoms, 150 k-points, 69 empty bands): 24 min on 4 vCPUs (AMD EPYC).", "Together these used 20 vCPU-hours."]}}